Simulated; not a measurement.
{"formula": "CoSb2O6", "space_group": "P-31m", "property": "electronic permittivity and Born charges", "method": {"name": "HSE06 perturbation theory, with the ions held, on the structure from r²SCAN+U (U = 2.3 eV on Co), in its magnetic order", "program": "dft", "known_error": "In our tests of HSE06 on 15 magnetic insulators, beside four in which it gave no value or didn't finish, the electronic permittivity was typically 6% from the measured one, and no crystal's mean error was much over 10%, except in two compounds of Eu, whose values were 20 and 51% too high."}, "notes": ["The indices and the reflectance, at normal incidence, hold well below the gap and above the vibrations, and the polarisability is by Clausius and Mossotti's relation. A single permittivity is a mean over directions, and the single index and the reflectance follow from the mean electronic permittivity. The principal indices are listed lowest first, and the birefringence is their spread.", "Tensors have x along a and y in the plane of a and b, and a Born tensor is that of the atom at its site's listed position, with a row for each direction of the field.", "The structure's stability wasn't tested in HSE06.", "The values leave out spin–orbit coupling.", "The remaining notes are on the crystal's structure and ground state.", "In our tests on oxides, the gap in r²SCAN with a U missed measured ones by 0.5 eV on average, and was about as often too wide as too narrow.", "r²SCAN+U can choose the wrong magnetic order, or give one to a crystal that really has none."], "caution": "The crystal's structure or ground state is in some doubt; see the notes after the results.", "structure": {"cell": {"a": 5.193, "c": 4.481}, "sites": [["Co", "1a", 0, 0, 0], ["Sb", "2d", "1/3", "2/3", 0.5], ["O", "6k", 0.3516, 0, 0.263]], "relaxed_in": "r²SCAN+U (U = 2.3 eV on Co)", "starting_structure": "a calculated one from the Open Quantum Materials Database"}, "values": {"electronic_permittivity": 3.85, "refractive_index": 1.96, "principal_refractive_indices": [1.854, 2.013, 2.013], "birefringence": 0.159, "reflectance_below_the_gap": 0.105, "electronic_polarisability_Å3_per_formula_unit": 12.2, "electronic_permittivity_tensor": [[4.05, 0, 0], [0, 4.05, 0], [0, 0, 3.44]], "born_charges_e": [{"site": "Co", "mean": 2.56, "tensor": [[2.45, 0, 0], [0, 2.45, 0], [0, 0, 2.8]]}, {"site": "Sb", "mean": 4.56, "tensor": [[5.1, 0, 0], [0, 5.1, 0], [0, 0, 3.46]]}, {"site": "O", "mean": -1.95, "tensor": [[-1.84, 0, -0.46], [0, -2.38, 0], [-0.57, 0, -1.62]]}]}, "ground_state": {"method": "r²SCAN+U", "program": "dft", "energy_above_hull_meV_per_atom": 82, "magnetic_order": "antiferromagnetic"}, "notes_on_the_results": {"notes": ["The remaining notes are on the crystal's structure and ground state.", "The crystal lies 82 meV per atom above another structure of this formula, a measured one (COD 1530639) in space group P4_2/mnm."]}, "run_times": {"this_property": ["HSE06 single point (18 atoms, 32 k-points, spin-polarised): 78 s on 16 vCPUs (AMD EPYC).", "HSE06 DFPT permittivity and Born charges with their ground state (18 atoms, 32 k-points, further k-points of its own for the field's response, spin-polarised): 2.2 min on 32 vCPUs (AMD EPYC).", "Together these used 91 vCPU-minutes."]}}